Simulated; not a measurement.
{"formula": "K2Tl2ZnF6", "space_group": "C2/m", "property": "spin–orbit splittings at the band edges", "method": {"name": "r²SCAN with spin–orbit coupling", "program": "dft", "known_error": "In our tests on 11 semiconductors with no atom heavier than tellurium, r²SCAN's split-off energies were typically 5% under the measured ones (in Carrier and Wei, arXiv:cond-mat/0403409), while its gaps are usually too narrow, and its spin splittings have had only one test against measurement (Sakano et al., arXiv:1205.3005)."}, "notes": ["The bands, and so the gap, were made self-consistent with spin–orbit coupling, with no atom moved.", "The crystal has an inversion, which with time reversal keeps every level twofold, so no band's spins are split.", "Coordinates of k are in the reciprocal axes of the conventional cell.", "The remaining notes are on the crystal's structure and ground state.", "Without spin–orbit coupling, the gap in r²SCAN of a halide of Tl or Pb is typically about 10% too narrow.", "With spin–orbit coupling a gap in r²SCAN is usually too narrow, so it needn't be nearer the real one than the gap without."], "structure": {"cell": {"a": 6.51, "b": 10.649, "c": 6.319, "beta": 105.48}, "sites": [["K", "4g", 0, 0.3442, 0], ["Tl", "4h", 0, 0.1734, 0.5], ["Zn", "2a", 0, 0, 0], ["F", "4i", 0.1884, 0, 0.7697], ["F", "8j", 0.1846, 0.1363, 0.1775]], "relaxed_in": "r²SCAN", "starting_structure": "a calculated one from the Alexandria database"}, "values": {"r²SCAN_gap_without_the_coupling_eV": 3.88, "r²SCAN_gap_with_the_coupling_eV": 3.7, "valence_top_at": "zone-boundary point k = (0, 0, 0.5)", "conduction_bottom_at": "near k = (0.21, 1, −0.05)", "valence_spin_splitting_meV": 0, "valence_spin_splitting_coefficient_α_eV_Å": 0, "conduction_spin_splitting_meV": 0, "conduction_spin_splitting_coefficient_α_eV_Å": 0}, "ground_state": {"method": "r²SCAN", "program": "dft", "energy_above_hull_meV_per_atom": 74, "magnetic_order": "none"}, "notes_on_the_results": {"notes": ["Without the coupling, neither edge is a threefold level that lies clear of the other bands, so no split-off energy is given."]}, "run_times": {"this_property": ["r²SCAN+SOC single point with band energies (11 atoms, 45 k-points, with a search for the band edges over many further k-points): 22 s on 16 vCPUs (Intel Xeon)."]}}